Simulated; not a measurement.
{"formula": "YBiFe2O6", "space_group": "R3", "property": "effective masses", "method": {"name": "r²SCAN+U without spin–orbit coupling or phonons, as the bare bands' conductivity masses, averaged over each edge's carriers at 300 K", "program": "The DFT code and BoltzTraP2 26.3.1"}, "notes": ["A carrier's mass is the harmonic mean over directions.", "The distance to the next band is the least at one k-point, among the states within 0.1 eV of the edge.", "A density-of-states mass is that of one band with both spins which would hold as many carriers.", "Spin–orbit coupling on its heavy atoms can change the masses markedly.", "The moments are held in their order, which a real crystal may have lost at 300 K. Another order, even of nearly the same energy, can halve or double a heavy mass.", "These masses can depend strongly on the U, and with the same U two codes differed by a quarter in one of our tests. Real carriers in such a crystal may hop as small polarons, which are left out.", "Coordinates of k are in the reciprocal axes of the conventional cell.", "The remaining notes are on the crystal's structure and ground state.", "In our tests on oxides, the gap in r²SCAN with a U missed measured ones by 0.5 eV on average, and was about as often too wide as too narrow.", "With spin–orbit coupling a gap in r²SCAN+U is usually too narrow, so it needn't be nearer the real one than the gap without.", "r²SCAN+U can choose the wrong magnetic order, or give one to a crystal that really has none."], "caution": "Some of these results are doubtful; see the notes after them.", "values": {"electron_mass_mₑ": 3.9, "electron_masses_by_direction_mₑ": {"in the ab plane": 5.1, "along c": 2.6}, "electron_density_of_states_mass_mₑ": 2.0, "effective_density_of_conduction_states_at_300_K_per_cm3": 7.1e+19, "conduction_bottom_at": "zone-boundary point k = (0, 0, 1.5)", "distance_to_the_next_conduction_band_of_its_spin_eV": 0.13, "distance_to_the_conduction_bottom_of_the_other_spin_eV": 0.17, "hole_mass_mₑ": 2.0, "hole_masses_by_direction_mₑ": {"in the ab plane": 1.8, "along c": 2.7}, "hole_density_of_states_mass_mₑ": 4.9, "effective_density_of_valence_states_at_300_K_per_cm3": 2.7e+20, "valence_top_at": "zone-boundary point k = (0, 0, 1.5)", "distance_to_the_next_valence_band_of_its_spin_eV": 0.35, "distance_to_the_valence_top_of_the_other_spin_eV": 0.0}, "structure": {"cell": {"a": 5.507, "c": 13.753}, "sites": [["Y", "3a", 0, 0, 0], ["Bi", "3a", 0, 0, 0.5004], ["Fe", "3a", 0, 0, 0.224], ["Fe", "3a", 0, 0, 0.7265], ["O", "9b", 0.076, 0.3515, 0.292], ["O", "9b", 0.0971, 0.7487, 0.7939]], "relaxed_in": "r²SCAN+U (U = 2.5 eV on Fe)", "starting_structure": "a calculated one from the Open Quantum Materials Database"}, "ground_state": {"method": "r²SCAN+U", "program": "dft", "energy_above_hull_meV_per_atom": 41, "magnetic_order": "ferrimagnetic"}, "notes_on_the_results": {"notes": ["The remaining notes are on the crystal's structure and ground state.", "Its opposed Fe moments are equal, as in an antiferromagnet, and it counts as ferrimagnetic only because no symmetry relates their sites."], "on_the_method": {"known_error": "We have no test on magnets or on bands as narrow as its electrons', whose masses depend strongly on the functional and the U, and whose real carriers often hop as small polarons."}}, "run_times": {"this_property": ["r²SCAN+U single point with band energies, 5 runs (10 atoms, 7×7×7 k-mesh, spin-polarised): from 16 s (bands at 74 k-points) to 60 s (bands at 320 k-points) on 16 vCPUs, summing to 2.7 min.", "r²SCAN+U single point with band energies (10 atoms, 7×7×7 k-mesh, bands at 1 k-point, spin-polarised): 21 s on 4 vCPUs (AMD EPYC).", "BoltzTraP2, band interpolation and Boltzmann transport (10 atoms, 10 bands, 589 irreducible k-points): 11 s on 4 vCPUs (AMD EPYC).", "Together these used 46 vCPU-minutes."]}}